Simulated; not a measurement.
{"material": "amorphous SiO₂/largely crystalline HfO₂ with an oxide layer of 75% Rb and 25% Mg", "family": "dipole layers between amorphous silica and largely crystalline hafnia", "design": {"dopant": "Rb", "codopant": "Mg", "share": 25}, "added_cations_1e14_per_cm2": {"Mg": 1.81, "Rb": 5.44}, "method": "Learned potentials made this structure. NEP89 quenched the two films, and PET-MAD relaxed them, and then, with every mass set to 25 u, melted the middle of the stack at 5000 K, held it at 3200 K for 4.5 ps, cooled it to 1400 K in 9 ps and then to 100 K, and relaxed it. r²SCAN at 500 eV (PAW, Γ point, dipole correction) then relaxed it for up to 12 steps, towards 0.12 eV/Å. Atoms tagged 0 stayed where the potentials put them, and those tagged 2 moved as one body. The undoped stacks' and crystalline oxides' values were calculated beforehand in the DFT code, with the same PAW files. A threshold shift is the vacuum step of a blank, which is the same stack with a layer of HfO₂, less this stack's.", "check_against_measurements": "This method missed its check: for six elements, differences between mean shifts were 0.32 V off, where 0.25 was allowed and predicting no change gives 0.44. That supports a large change's direction, and not its size. The other quantities are unchecked. No measured shift was compared for Rb.", "limits": "There is no silicon channel, gate metal or fixed charge, and the layer was put at the interface by hand. The potentials have no explicit long-range electrostatics. PET-MAD's energies favour large dipoles more than r²SCAN's do, so it probably exaggerates differences between layers. The slab's free faces can set its gap. The melt's height is fixed by an assumed volume for each oxide, which the added thickness mostly repeats.", "note": "This is one small glass. Its step scatters from glass to glass by 0.6 to 1.2 V, depending on the layer, so only the mean of many is a prediction. A state's shares are as the DFT code divides it among the atoms, and another division would give other shares.", "zero_of_the_shifts": "The blank only adds HfO₂ to HfO₂, which should shift nothing, yet its vacuum step lies 0.26 ± 0.05 V from that of the stack with no layer, for an unknown cause. So the zero of these shifts is unsure by about that much, and those from the blank were mostly more negative than the measured ones.", "threshold_shift_of_all_cells_V": {"mean": -1.719, "standard_error": 0.12, "cells": 122, "mean_from_the_stack_with_no_layer": -1.463}, "r2SCAN": {"vacuum_step_hafnia_less_silica_eV": 0.661, "slab_gap_eV": 3.083, "highest_filled_state_shares": {"Si": 0.0, "O": 0.94, "Hf": 0.05, "Rb": 0.0, "Mg": 0.0}, "lowest_empty_state_shares": {"Si": 0.24, "O": 0.66, "Hf": 0.0, "Rb": 0.06, "Mg": 0.03}, "threshold_shift_V": -3.062, "largest_force_left_eV_per_angstrom": 0.079, "dopants": {"Mg": {"effective_coordination_number": 4.05, "oxygen_bond_angstrom": 1.983, "share_of_its_oxygens_on_Si": 0.38, "share_of_its_oxygens_on_Hf": 0.62}, "Rb": {"effective_coordination_number": 4.78, "oxygen_bond_angstrom": 2.902, "share_of_its_oxygens_on_Si": 0.74, "share_of_its_oxygens_on_Hf": 0.48}}, "Si_O_Si_bridges": 42, "oxygens_on_one_Si": 12, "O_O_bonds": 0}, "structure_from_the_learned_potentials": {"cell_angstrom": [10.5, 10.5, 29.0], "elements": "Si O O O O O Si Si Si O O Si O O O O Si O Si O O Si Si O O O Si O O Si O O Si Si O Si O Si O O Si Si Si O O O O O Si O O O O O O O O O Si O O O Si O Si O Si O O O Si O Hf Hf Hf O O O O O O O O O O O O Hf Hf Hf O O Hf Hf Hf O Hf Hf O Hf Hf O O O O O Hf O O O Hf Hf O Hf O O O Hf O Hf O O O O O O O O Hf O O O O O O Hf Hf Hf O Hf O O O O Rb O Rb O Rb Mg Rb Mg O Rb O O Rb", "tags": "1110001011101001010110000001010001111000110010010101001010110110100101012222112221122111111211222121212111221111211122122111122222122121222111221111111111111", "positions_angstrom": [[8.616, 4.514, 11.278], [8.881, 5.355, 9.837], [5.022, 8.929, 11.735], [1.648, 9.165, 5.566], [3.771, 7.743, 5.188], [7.476, 1.032, 5.829], [4.288, 8.486, 16.51], [8.667, 5.42, 8.242], [5.522, 4.69, 12.365], [1.285, 9.92, 18.17], [4.385, 5.102, 11.321], [5.131, 8.196, 5.975], [6.42, 1.369, 16.479], [7.151, 5.95, 8.122], [3.136, 3.356, 7.131], [6.998, 4.557, 11.678], [9.757, 3.975, 6.22], [8.964, 2.975, 10.798], [4.71, 3.02, 7.103], [2.674, 2.423, 11.68], [2.023, 4.274, 9.291], [0.182, 9.459, 6.182], [2.316, 7.725, 5.884], [6.136, 0.165, 7.851], [9.752, 8.157, 5.844], [8.655, 4.036, 7.408], [6.038, 0.501, 6.291], [4.574, 0.35, 9.865], [9.465, 2.635, 5.414], [6.241, 6.776, 14.785], [4.958, 1.707, 6.165], [1.26, 6.576, 5.465], [10.224, 6.617, 6.03], [4.035, 9.472, 10.669], [0.64, 0.747, 12.701], [2.206, 0.882, 12.282], [9.927, 7.763, 15.451], [5.891, 5.716, 7.133], [1.317, 1.88, 8.433], [0.708, 3.971, 6.937], [5.755, 1.146, 9.103], [3.394, 2.811, 13.239], [0.189, 0.71, 8.591], [9.818, 6.382, 7.601], [8.488, 0.644, 12.002], [0.458, 9.828, 7.758], [9.933, 0.17, 5.466], [2.61, 10.116, 11.338], [9.016, 1.282, 6.182], [9.125, 1.402, 14.383], [6.062, 6.858, 5.959], [9.976, 0.606, 10.037], [9.345, 1.273, 7.803], [4.539, 5.926, 8.025], [3.53, 8.11, 9.736], [2.402, 7.455, 7.494], [9.575, 5.149, 12.327], [9.585, 5.311, 5.291], [9.588, 0.431, 13.186], [6.482, 5.959, 16.133], [4.741, 8.423, 7.546], [5.599, 5.778, 13.623], [8.687, 8.473, 14.689], [5.104, 2.772, 8.648], [8.624, 1.428, 10.607], [5.697, 9.625, 5.468], [1.774, 3.389, 8.002], [2.69, 3.857, 14.159], [5.662, 4.224, 6.533], [4.988, 3.211, 12.957], [3.788, 7.325, 8.301], [7.149, 1.324, 9.899], [4.479, 4.425, 23.372], [7.979, 9.678, 23.39], [6.229, 1.761, 22.276], [7.979, 0.646, 21.998], [2.716, 7.245, 20.163], [7.749, 9.498, 15.474], [6.23, 8.383, 23.76], [4.48, 3.172, 21.787], [7.982, 8.427, 21.805], [2.659, 2.053, 20.263], [4.257, 1.887, 18.253], [6.227, 5.572, 23.805], [6.226, 0.326, 23.812], [6.038, 9.693, 19.701], [6.371, 2.171, 19.873], [0.792, 8.78, 16.557], [4.39, 8.414, 19.727], [6.356, 6.167, 18.18], [6.18, 7.131, 20.071], [4.479, 0.645, 21.99], [9.638, 5.954, 18.665], [1.007, 3.491, 19.583], [4.478, 9.679, 23.387], [0.978, 0.646, 21.991], [0.979, 4.426, 23.378], [8.206, 3.166, 19.53], [4.481, 8.424, 21.804], [5.894, 0.692, 18.258], [7.977, 4.425, 23.376], [5.125, 7.937, 15.187], [2.729, 0.329, 23.808], [8.769, 2.225, 17.734], [7.944, 10.396, 18.214], [9.715, 4.5, 20.111], [2.73, 7.015, 22.285], [9.725, 3.133, 23.751], [9.72, 1.927, 20.15], [9.451, 9.318, 13.473], [4.255, 3.316, 19.688], [1.139, 8.551, 19.74], [9.732, 8.385, 23.761], [7.978, 8.818, 19.632], [7.886, 4.844, 18.416], [1.095, 2.002, 18.23], [7.979, 5.9, 21.992], [9.728, 1.764, 22.28], [4.601, 9.869, 17.272], [9.73, 7.016, 22.286], [2.731, 5.574, 23.805], [2.692, 4.494, 19.507], [9.834, 9.712, 19.84], [9.818, 7.246, 20.215], [0.634, 7.452, 18.006], [2.73, 3.133, 23.743], [0.974, 3.173, 21.794], [9.73, 0.328, 23.812], [2.729, 1.762, 22.274], [7.978, 3.173, 21.79], [5.21, 4.626, 18.521], [9.729, 5.573, 23.806], [0.98, 5.898, 21.991], [10.107, 10.443, 16.493], [0.979, 8.424, 21.804], [8.25, 0.805, 16.13], [0.979, 9.68, 23.386], [6.23, 7.016, 22.284], [6.228, 3.131, 23.745], [10.074, 0.718, 18.476], [0.42, 4.683, 17.916], [8.078, 7.443, 18.191], [4.48, 5.898, 21.987], [2.729, 8.386, 23.758], [2.672, 5.51, 16.985], [2.721, 8.415, 16.004], [0.876, 6.455, 10.446], [3.151, 1.183, 13.603], [7.483, 8.055, 11.321], [3.502, 3.724, 10.337], [3.212, 7.338, 13.136], [2.649, 0.819, 18.707], [7.608, 7.368, 14.102], [5.109, 3.486, 15.888], [2.967, 9.742, 19.856], [4.608, 7.438, 17.772], [10.36, 4.117, 14.79]]}, "structure_after_r2SCAN": {"cell_angstrom": [10.5, 10.5, 29.0], "elements": "Si O O O O O Si Si Si O O Si O O O O Si O Si O O Si Si O O O Si O O Si O O Si Si O Si O Si O O Si Si Si O O O O O Si O O O O O O O O O Si O O O Si O Si O Si O O O Si O Hf Hf Hf O O O O O O O O O O O O Hf Hf Hf O O Hf Hf Hf O Hf Hf O Hf Hf O O O O O Hf O O O Hf Hf O Hf O O O Hf O Hf O O O O O O O O Hf O O O O O O Hf Hf Hf O Hf O O O O Rb O Rb O Rb Mg Rb Mg O Rb O O Rb", "tags": "1110001011101001010110000001010001111000110010010101001010110110100101012222112221122111111211222121212111221111211122122111122222122121222111221111111111111", "positions_angstrom": [[8.85, 4.298, 11.179], [8.963, 5.29, 9.813], [5.257, 8.808, 11.62], [1.648, 9.165, 5.566], [3.771, 7.743, 5.188], [7.476, 1.032, 5.829], [5.078, 7.845, 16.567], [8.667, 5.42, 8.242], [5.853, 4.369, 12.347], [2.124, 9.148, 18.159], [4.676, 4.868, 11.38], [5.131, 8.196, 5.975], [7.233, 0.718, 16.584], [7.151, 5.95, 8.122], [3.136, 3.356, 7.131], [7.255, 4.192, 11.552], [9.757, 3.975, 6.22], [9.208, 2.806, 10.588], [4.71, 3.02, 7.103], [2.924, 2.3, 11.658], [2.076, 4.25, 9.304], [0.182, 9.459, 6.182], [2.316, 7.725, 5.884], [6.136, 0.165, 7.851], [9.752, 8.157, 5.844], [8.655, 4.036, 7.408], [6.038, 0.501, 6.291], [4.632, 0.297, 9.869], [9.465, 2.635, 5.414], [6.979, 6.236, 14.776], [4.958, 1.707, 6.165], [1.26, 6.576, 5.465], [10.224, 6.617, 6.03], [4.179, 9.38, 10.666], [0.832, 0.652, 12.536], [2.414, 0.782, 12.266], [10.8, 7.376, 15.044], [5.891, 5.716, 7.133], [1.317, 1.88, 8.433], [0.708, 3.971, 6.937], [5.803, 1.119, 9.136], [3.684, 2.661, 13.214], [0.189, 0.71, 8.591], [9.818, 6.382, 7.601], [8.653, 0.585, 12.074], [0.458, 9.828, 7.758], [9.933, 0.17, 5.466], [2.805, 9.977, 11.388], [9.016, 1.282, 6.182], [9.595, 0.988, 14.458], [6.062, 6.858, 5.959], [9.978, 0.407, 9.996], [9.345, 1.273, 7.803], [4.539, 5.926, 8.025], [3.578, 8.053, 9.747], [2.402, 7.455, 7.494], [9.837, 4.862, 12.236], [9.585, 5.311, 5.291], [9.866, 0.171, 13.115], [7.28, 5.303, 16.036], [4.741, 8.423, 7.546], [6.158, 5.397, 13.596], [9.401, 8.013, 14.525], [5.104, 2.772, 8.648], [8.707, 1.29, 10.628], [5.697, 9.625, 5.468], [1.774, 3.389, 8.002], [3.062, 3.781, 14.097], [5.662, 4.224, 6.533], [5.303, 2.9, 12.923], [3.788, 7.325, 8.301], [7.19, 1.243, 9.963], [5.365, 3.626, 23.375], [8.866, 8.878, 23.393], [7.115, 0.961, 22.278], [8.865, -0.154, 22.001], [3.57, 6.456, 20.136], [8.545, 8.904, 15.52], [7.117, 7.584, 23.762], [5.366, 2.373, 21.79], [8.869, 7.628, 21.808], [3.553, 1.283, 20.264], [5.112, 1.179, 18.265], [7.113, 4.773, 23.808], [7.112, -0.473, 23.814], [6.888, 8.913, 19.711], [7.226, 1.42, 19.899], [1.569, 8.107, 16.521], [5.241, 7.636, 19.754], [7.204, 5.421, 18.144], [7.04, 6.334, 20.039], [5.365, -0.155, 21.993], [10.482, 5.176, 18.681], [1.884, 2.717, 19.601], [5.365, 8.88, 23.39], [1.865, -0.153, 21.994], [1.865, 3.627, 23.381], [9.077, 2.424, 19.577], [5.368, 7.625, 21.807], [6.732, -0.027, 18.34], [8.864, 3.626, 23.379], [5.936, 7.426, 15.22], [3.615, -0.47, 23.811], [9.656, 1.516, 17.791], [8.795, 9.677, 18.265], [10.579, 3.731, 20.131], [3.617, 6.216, 22.288], [10.612, 2.334, 23.754], [10.591, 1.159, 20.164], [9.799, 9.023, 13.219], [5.124, 2.579, 19.703], [1.987, 7.747, 19.725], [10.618, 7.586, 23.764], [8.832, 8.062, 19.636], [8.723, 4.092, 18.424], [1.976, 1.232, 18.253], [8.866, 5.101, 21.995], [10.614, 0.964, 22.282], [5.369, 9.222, 17.323], [10.617, 6.217, 22.289], [3.617, 4.774, 23.808], [3.555, 3.731, 19.514], [10.7, 8.926, 19.844], [10.734, 6.454, 20.211], [1.365, 6.721, 17.893], [3.616, 2.334, 23.746], [1.861, 2.374, 21.796], [10.616, -0.471, 23.815], [3.615, 0.963, 22.277], [8.865, 2.374, 21.793], [6.053, 3.892, 18.471], [10.615, 4.774, 23.808], [1.867, 5.099, 21.994], [10.934, 9.797, 16.482], [1.866, 7.624, 21.807], [9.064, 0.199, 16.246], [1.865, 8.881, 23.389], [7.116, 6.216, 22.287], [7.114, 2.332, 23.748], [10.953, -0.036, 18.512], [1.271, 3.927, 17.927], [8.941, 6.7, 18.183], [5.367, 5.099, 21.99], [3.615, 7.586, 23.761], [3.503, 4.821, 17.016], [3.518, 7.75, 16.039], [0.952, 6.464, 10.682], [3.326, 1.066, 13.607], [7.669, 7.868, 11.419], [3.6, 3.688, 10.324], [3.795, 7.023, 13.263], [3.532, 0.047, 18.696], [8.309, 6.859, 14.029], [5.79, 2.67, 15.847], [3.814, 8.955, 19.851], [5.456, 6.746, 17.753], [10.738, 3.834, 14.814]]}, "run_times": ["melt and quench of 2 cells with the learned potential PET-MAD, 64 runs (157 atoms): 2,213 to 6,063 s each on 4 vCPUs (AMD EPYC, Intel Xeon).", "r²SCAN relaxation, 122 runs (157 atoms): 121 to 1,077 s each on 16 vCPUs (AMD EPYC, Intel Xeon).", "HSE06 single point, 4 runs (157 atoms): 434 to 821 s each on 16 vCPUs (AMD EPYC, Intel Xeon)."]}